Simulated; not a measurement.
{"subject": "A step of wet etching: the Si–O bond of Si(OSiH₃)(OH)₂–OH, attacked in water by HO₂⁻, keeping its O–O bond, with 3 further water molecules", "context": "The cluster is a free molecule that stands for one site of SiO₂, with no lattice to hold it. The etchant is met in the SC-1 clean. Clusters and etchants are crossed systematically, so this needn't be a workable etch, and one step's rate isn't a film's etch rate.", "cluster_smiles": "O[Si:1](O)(O[SiH3])[OH:2]", "etchant_smiles": "[O-:3]O", "numbered_atoms": "1 is the centre, 2 leaves it, and 3 or an atom like it attacks. Protons on N, O, S and halogens are free to move, so the names are of the starting forms.", "total_charge": -1, "method": {"search": "A learned potential (OrbMol-v2), with a correction for the solvent that we fitted to DFT, searched at random for the complexes, intermediates and saddles, with protons passing directly or by way of the other molecules. It kept only paths on which the named etchant breaks the named bond, though a water may bind the centre too, and which leave the cluster's other bonds whole. So an attack by another of the molecules, on another bond or on a capping group may be faster. Most of that search ran on a quicker network that we taught to copy the potential, which then refined the lowest. All structures are closed shells, so no path by way of radicals, or of the solid's own electrons and holes, was searched.", "structures_and_vibrations": "B3LYP-D4 in PySCF, in a C-PCM continuum of water with SMD's radii (but at least 2 Å for metals), then converged the lowest candidates, followed each saddle downhill to both its ends by relaxations in short steps, and gave the vibrations, by differences of its forces. Its basis is def2-SVP on H to F, and def2-TZVP on heavier atoms without the main groups' f functions, with diffuse functions on N, chalcogens and halogens. Every structure, vibration and energy here is from DFT or beyond. ", "energies": "Final energies are single points by PySCF, in the def2-TZVPD basis with density fitting, in SMD's continuum of water at 25 °C, with SMD18's radii for Br and I and at least 2 Å for each metal. Elements past Kr have def2's scalar-relativistic core potentials, and there is no other relativity, no spin–orbit coupling and no counterpoise correction. The second continuum is C-PCM, with 1.2 times the van der Waals radii (1.32 Å for H, and at least 2.4 Å for metals) and no surface tensions. The values in a vacuum are on the same structures. There most ions with two or more negative charges don't bind their last electrons, which only the basis holds in. CCSD(T) is a composite estimate of its basis limit in a vacuum, with ωB97M-V's solvation energy added: Hartree–Fock in quadruple zeta, MP2's correlation extrapolated from triple and quadruple zeta (both by PySCF), and Psi4's DLPNO-CCSD(T) less its local MP2 in triple zeta, with its normal cut-offs, but for a tight one on pairs and looser ones on triples. The bases are jun-cc-pV(n+d)Z for H, B to F and Al to Cl, cc-pwCVnZ for the d block, and aug-cc-pwCVnZ less its highest diffuse shell for the heavier p block, with core potentials from Cu on. The d block's outer cores and the heavier p block's d shells are correlated, and other cores are frozen. On 14 small reactions of ours, the local approximation was 0.014 eV (0.6% of their mean size) from canonical CCSD(T) on average, and at most 0.04 eV (3%), and bound every complex a little too weakly.", "charges_and_bond_orders": "Charges, Wiberg's bond orders (both in intrinsic atomic orbitals) and frontier levels are ωB97M-V's in SMD. Atoms are numbered by their lines in that point's own structure, and angles are in degrees.", "free_energies": "A free energy adds to each method's energy the zero-point and thermal terms of a rigid rotor and harmonic oscillator, with Grimme's free-rotor entropy for soft modes, at 1 mol/L. Each state is the lowest arrangement that was found for it, with no symmetry number or entropy of conformers, so values are for one bond. Changes of conformer and of hydrogen bonds, the moves of protons away from an intermediate's centre or within the reactants' and products' complexes, and a metal's uptake of water are all taken to be fast.", "barriers_and_rates": "The barrier is the largest rise in free energy along the path, from the separate reactants, their complex, or any intermediate that is reached before that rise's top. B3LYP-D4, with estimated thermal terms, judges which minima off the path are so reached. But where such a minimum seemed deep enough to raise the barrier, and its way in lay within about 30 kJ/mol of that top, ωB97M-V at 25 °C settles it for all methods. Every method's barrier is along the path that is lowest by ωB97M-V, which needn't be its own lowest. Rates are Eyring's, with no tunnelling or recrossing. The continuum is that of pure water at 25 °C at every temperature, which is a rough stand-in for a hot or concentrated bath, and its own entropy is counted in the energy. Bringing molecules together costs a gas's entropy here, so a barrier from the separate reactants probably grows too fast with temperature, by roughly 15 kJ/mol in 100 K, and these rates give no reliable activation energy."}, "known_errors": "These calculations missed their check against measurements, in every method. On 31 measured rates of molecules in water, ωB97M-V's barriers are 13 kJ/mol (17%) off on average, which is over a hundredfold in rate. It orders 49 of 53 clearly different pairs of molecules' rates rightly, but its differences are about as far off as the measured ones are large. Against 19 etch rates of Si, Ge and their compounds, each taken as one site's barrier, it's 27 kJ/mol (30%) off, and orders only 16 of 21 clear pairs rightly, so it doesn't predict selectivities. Its 22 activation energies are 30 kJ/mol (51%) too low on average. No molecule tested an oxidation, fluoride's attack on Si, or any bond of Si or Ge but Si–O, and nothing tested HfO₂, ZrO₂, a low-k film or any III–V compound but AlN. For Si–O bonds, ωB97M-V's barriers are 13 kJ/mol (19%) too high on average for four methylsiloxanes with H₃O⁺ and OH⁻, but 30 (30%) too low against six etch rates of silica. In our own tests, three new searches in place of the one, with an earlier and less thorough way of following them up, moved 102 barriers by 4 kJ/mol (6%) on average, 13 of them by over 10, and by at most 26. Converging and vibrating the structures again in a triple-zeta basis on every atom moved 21 smaller cases' barriers by 1.2 kJ/mol (1.4%) on average, and by at most 4. The forces leave out the grid's response. Adding it, on a finer grid, moved 34 structures' free energies by 0.3 kJ/mol on average (0.4% of a typical barrier), and by at most 3.", "separate_reactants": {"about": "The zero of every level is the cluster alone at 1 mol/L, and the etchant together with its waters at 1 mol/L, each in the continuum. The etchant's waters are arranged as in a further search, for forms with fewer hydrogen bonds, whose softer vibrations lower the free energy. ", "cluster": {"centre": "Si2", "centre's_charge": 1.97, "centre's_neighbours": [{"atoms": "Si2–O4", "group": "OH, which leaves", "length_ang": 1.633, "bond_order": 0.75, "charge": -0.91, "hydrogen_bonds_accepted": 0}, {"atoms": "Si2–O1", "group": "OH", "length_ang": 1.633, "bond_order": 0.75, "charge": -0.91, "hydrogen_bonds_accepted": 0, "angle_from_the_leaving_atom": 102}, {"atoms": "Si2–O3", "group": "OH", "length_ang": 1.638, "bond_order": 0.75, "charge": -0.92, "hydrogen_bonds_accepted": 0, "angle_from_the_leaving_atom": 113}, {"atoms": "Si2–O5", "group": "O(Si)", "length_ang": 1.618, "bond_order": 0.72, "charge": -1.03, "hydrogen_bonds_accepted": 0, "angle_from_the_leaving_atom": 112}], "highest_filled_eV": -11.136, "lowest_empty_eV": 0.59}, "etchant_with_its_waters": {"molecules": "HO₂⁻ + 3 H₂O", "highest_filled_eV": -8.871, "imaginary_modes_counted_as_real_per_cm": ["54i"]}}, "mechanism": "associative: the centre takes a new group, and the bond breaks afterwards", "lowest_path_found": [{"point": "the reactants' complex", "molecules": "Si₂H₅O₄⁻ + H₂O₂ + 3 H₂O", "free_energy_at_25_C_kJ_per_mol": {"ωB97M-V": -3.1, "PBE0-D3(BJ)": -8.2, "r²SCAN-D4": -9.9, "LC-ωPBE-D3(BJ)": -0.8, "CCSD(T)": -0.5, "ωB97M-V in C-PCM": -7.4}, "energy_without_thermal_terms_by_ωB97M-V_kJ_per_mol": -83.0, "centre": "Si2", "centre's_charge": 1.89, "centre's_neighbours": [{"atoms": "Si2–O6", "group": "O, which leaves", "length_ang": 1.594, "bond_order": 0.91, "charge": -1.04, "hydrogen_bonds_accepted": 3}, {"atoms": "Si2–O1", "group": "OH", "length_ang": 1.654, "bond_order": 0.72, "charge": -0.92, "hydrogen_bonds_accepted": 0, "angle_from_the_leaving_atom": 115}, {"atoms": "Si2–O3", "group": "OH", "length_ang": 1.654, "bond_order": 0.72, "charge": -0.95, "hydrogen_bonds_accepted": 0, "angle_from_the_leaving_atom": 111}, {"atoms": "Si2–O4", "group": "O(Si)", "length_ang": 1.645, "bond_order": 0.68, "charge": -1.03, "hydrogen_bonds_accepted": 0, "angle_from_the_leaving_atom": 113}], "imaginary_modes_counted_as_real_per_cm": ["38i"]}, {"point": "saddle 1", "what": "Between the two ends of its descents, Si2–O7 forms.", "unstable_mode_per_cm": "126i", "that_mode_mostly_changes": ["Si2–O7"], "free_energy_at_25_C_kJ_per_mol": {"ωB97M-V": 30.9, "PBE0-D3(BJ)": 35.1, "r²SCAN-D4": 25.4, "LC-ωPBE-D3(BJ)": 40.1, "CCSD(T)": 35.5, "ωB97M-V in C-PCM": 26.0}, "energy_without_thermal_terms_by_ωB97M-V_kJ_per_mol": -52.3, "centre": "Si2", "centre's_charge": 1.87, "centre's_neighbours": [{"atoms": "Si2–O6", "group": "OH, which leaves", "length_ang": 1.653, "bond_order": 0.73, "charge": -0.94, "hydrogen_bonds_accepted": 0}, {"atoms": "Si2–O1", "group": "OH", "length_ang": 1.653, "bond_order": 0.73, "charge": -0.92, "hydrogen_bonds_accepted": 0, "angle_from_the_leaving_atom": 120}, {"atoms": "Si2–O3", "group": "OH", "length_ang": 1.663, "bond_order": 0.71, "charge": -0.92, "hydrogen_bonds_accepted": 0, "angle_from_the_leaving_atom": 118}, {"atoms": "Si2–O4", "group": "O(Si)", "length_ang": 1.68, "bond_order": 0.62, "charge": -1.04, "hydrogen_bonds_accepted": 0, "angle_from_the_leaving_atom": 99}, {"atoms": "Si2–O7", "group": "O(O)", "length_ang": 2.269, "bond_order": 0.25, "charge": -0.53, "hydrogen_bonds_accepted": 2, "angle_from_the_leaving_atom": 83}], "other_imaginary_modes_counted_as_real_per_cm": ["11i"]}, {"point": "intermediate 1", "what": "an adduct", "molecules": "Si₂H₇O₆⁻ + 3 H₂O", "free_energy_at_25_C_kJ_per_mol": {"ωB97M-V": 17.1, "PBE0-D3(BJ)": 21.6, "r²SCAN-D4": 14.6, "LC-ωPBE-D3(BJ)": 24.7, "CCSD(T)": 19.6, "ωB97M-V in C-PCM": 7.4}, "energy_without_thermal_terms_by_ωB97M-V_kJ_per_mol": -73.2, "centre": "Si2", "centre's_charge": 1.85, "centre's_neighbours": [{"atoms": "Si2–O6", "group": "OH, which leaves", "length_ang": 1.68, "bond_order": 0.69, "charge": -0.92, "hydrogen_bonds_accepted": 0}, {"atoms": "Si2–O1", "group": "OH", "length_ang": 1.696, "bond_order": 0.65, "charge": -0.89, "hydrogen_bonds_accepted": 1, "angle_from_the_leaving_atom": 117}, {"atoms": "Si2–O3", "group": "OH", "length_ang": 1.684, "bond_order": 0.68, "charge": -0.93, "hydrogen_bonds_accepted": 0, "angle_from_the_leaving_atom": 124}, {"atoms": "Si2–O4", "group": "O(Si)", "length_ang": 1.748, "bond_order": 0.56, "charge": -1.05, "hydrogen_bonds_accepted": 0, "angle_from_the_leaving_atom": 92}, {"atoms": "Si2–O7", "group": "O(O)", "length_ang": 1.841, "bond_order": 0.48, "charge": -0.54, "hydrogen_bonds_accepted": 1, "angle_from_the_leaving_atom": 91}]}, {"point": "saddle 2", "what": "Between the two ends of its descents, Si2–O6 breaks and H17 moves from O7 to O6.", "unstable_mode_per_cm": "170i", "that_mode_mostly_changes": ["Si2–O6", "O7–H17"], "free_energy_at_25_C_kJ_per_mol": {"ωB97M-V": 68.0, "PBE0-D3(BJ)": 68.1, "r²SCAN-D4": 57.2, "LC-ωPBE-D3(BJ)": 76.2, "CCSD(T)": 75.9, "ωB97M-V in C-PCM": 64.4}, "energy_without_thermal_terms_by_ωB97M-V_kJ_per_mol": -21.0, "centre": "Si2", "centre's_charge": 1.86, "centre's_neighbours": [{"atoms": "Si2–O6", "group": "OH₂, which leaves", "length_ang": 2.195, "bond_order": 0.27, "charge": -0.8, "hydrogen_bonds_accepted": 0}, {"atoms": "Si2–O1", "group": "OH", "length_ang": 1.657, "bond_order": 0.71, "charge": -0.9, "hydrogen_bonds_accepted": 1, "angle_from_the_leaving_atom": 88}, {"atoms": "Si2–O3", "group": "OH", "length_ang": 1.658, "bond_order": 0.73, "charge": -0.92, "hydrogen_bonds_accepted": 0, "angle_from_the_leaving_atom": 82}, {"atoms": "Si2–O4", "group": "O(Si)", "length_ang": 1.676, "bond_order": 0.63, "charge": -1.03, "hydrogen_bonds_accepted": 0, "angle_from_the_leaving_atom": 174}, {"atoms": "Si2–O8", "group": "O(O)", "length_ang": 1.686, "bond_order": 0.7, "charge": -0.6, "hydrogen_bonds_accepted": 0, "angle_from_the_leaving_atom": 83}], "other_changing_bonds": [{"atoms": "O6–H17", "length_ang": 1.07, "bond_order": 0.58}, {"atoms": "O7–H17", "length_ang": 1.39, "bond_order": 0.27}]}, {"point": "the products' complex", "molecules": "Si₂H₅O₅⁻ + 4 H₂O", "free_energy_at_25_C_kJ_per_mol": {"ωB97M-V": 16.7, "PBE0-D3(BJ)": 14.7, "r²SCAN-D4": 9.7, "LC-ωPBE-D3(BJ)": 23.3, "CCSD(T)": 17.9, "ωB97M-V in C-PCM": 11.6}, "energy_without_thermal_terms_by_ωB97M-V_kJ_per_mol": -60.2, "centre": "Si2", "centre's_charge": 1.87, "centre's_neighbours": [{"atoms": "Si2–O6", "group": "OH₂, which leaves", "length_ang": 4.032, "bond_order": 0, "charge": -0.78, "hydrogen_bonds_accepted": 1}, {"atoms": "Si2–O1", "group": "O", "length_ang": 1.579, "bond_order": 0.97, "charge": -1.09, "hydrogen_bonds_accepted": 2}, {"atoms": "Si2–O3", "group": "OH", "length_ang": 1.645, "bond_order": 0.74, "charge": -0.94, "hydrogen_bonds_accepted": 0}, {"atoms": "Si2–O4", "group": "O(Si)", "length_ang": 1.639, "bond_order": 0.69, "charge": -1.02, "hydrogen_bonds_accepted": 0}, {"atoms": "Si2–O7", "group": "O(O)", "length_ang": 1.698, "bond_order": 0.61, "charge": -0.59, "hydrogen_bonds_accepted": 0}], "imaginary_modes_counted_as_real_per_cm": ["15i"]}], "barrier": {"at_25_C_kJ_per_mol": {"ωB97M-V": 71.0, "PBE0-D3(BJ)": 76.2, "r²SCAN-D4": 67.1, "LC-ωPBE-D3(BJ)": 77.0, "CCSD(T)": 76.4, "ωB97M-V in C-PCM": 71.8}, "range_over_the_methods_kJ_per_mol": 9.9, "that_range_as_percent_of_ωB97M-V's_barrier": 14, "by_ωB97M-V_it_runs": "from the reactants' complex to saddle 2", "its_parts_by_ωB97M-V_kJ_per_mol": {"energy_in_a_vacuum": 58.5, "the_continuum": 3.4, "zero_point_energy": 0.4, "thermal_enthalpy": -5.8, "minus_T_times_entropy": 14.5}, "the_same_rise_by_the_structures'_B3LYP-D4_kJ_per_mol": 85.8}, "rates": [{"celsius": 25, "barrier_by_ωB97M-V_kJ_per_mol": 71.0, "log10_of_the_rate_per_second_with_1_mol_per_L_of_etchant": {"ωB97M-V": 0.4, "PBE0-D3(BJ)": -0.6, "r²SCAN-D4": 1.0, "LC-ωPBE-D3(BJ)": -0.7, "CCSD(T)": -0.6, "ωB97M-V in C-PCM": 0.2}, "log10_of_the_dilute_rate_constant_from_the_separate_reactants_by_ωB97M-V_L_per_mol_s": 0.9}, {"celsius": 80, "barrier_by_ωB97M-V_kJ_per_mol": 81.5, "log10_of_the_rate_per_second_with_1_mol_per_L_of_etchant": {"ωB97M-V": 0.8, "PBE0-D3(BJ)": 0.8, "r²SCAN-D4": 2.4, "LC-ωPBE-D3(BJ)": -0.4, "CCSD(T)": -0.4, "ωB97M-V in C-PCM": 1.3}}], "net_reaction": {"about": "That bond's reaction with the neutral reagent, between separate molecules in the continuum with no explicit water, each at 1 mol/L but for water, which is pure. Against eight measured equilibria, ωB97M-V's net reactions are 28 kJ/mol (109%) too favourable for the four in which HF replaces a borate's OH, and 6 (47%) off on average for the rest.", "smiles": "OO + O[Si](O)(O)O[SiH3] >> O + OO[Si](O)(O)O[SiH3]", "free_energy_at_25_C_kJ_per_mol": {"ωB97M-V": 24.7, "PBE0-D3(BJ)": 26.4, "r²SCAN-D4": 22.8, "LC-ωPBE-D3(BJ)": 27.2, "CCSD(T)": 23.8, "ωB97M-V in C-PCM": 24.2}, "energy_without_thermal_terms_by_ωB97M-V_kJ_per_mol": 11.8}, "other_saddles_or_held_points": {"about": "These are the structures' own B3LYP-D4 energies, with no thermal terms, above the reactants' complex. None is on the paths above.", "list": [{"between": ["the products' complex", "an adduct"], "is_a_saddle": true, "energy_kJ_per_mol": 87.8, "changing_bonds_ang": ["Si–O 2.26"]}, {"between": ["the products' complex", "an adduct"], "is_a_saddle": true, "energy_kJ_per_mol": 95.3, "changing_bonds_ang": ["Si–O 2.21"]}, {"between": ["intermediate 1", "an adduct"], "is_a_saddle": true, "energy_kJ_per_mol": 95.5, "changing_bonds_ang": ["O–H 1.05", "O–H 1.18", "O–H 1.45", "O–H 1.24"]}, {"between": ["intermediate 1", "an adduct"], "is_a_saddle": true, "energy_kJ_per_mol": 103.1, "changing_bonds_ang": ["O–H 1.09", "O–H 1.30", "O–H 1.14", "O–H 1.38"]}]}, "starts_in_the_search": 8632, "series": ["Si–OH, with OH or OSiH₃ on the centre, in which what changes is the number of OSiH₃ groups on the centre", "Si(OSiH₃)(OH)₂–OH with each etchant"], "structures_ang": {"the separate cluster": ["O -1.291 1.929 0.038", "Si -0.788 0.436 0.470", "O 0.247 0.451 1.739", "O -2.203 -0.311 0.795", "O 0.019 -0.307 -0.720", "Si 1.414 -0.958 -1.309", "H -0.630 2.605 -0.171", "H -0.037 0.858 2.571", "H -2.192 -1.245 1.052", "H 2.207 0.100 -1.977", "H 2.203 -1.549 -0.201", "H 1.050 -2.008 -2.287"], "the reactants' complex": ["O -2.975 0.657 -0.803", "Si -1.450 0.553 -0.170", "O -1.462 1.317 1.297", "O -0.590 1.471 -1.230", "Si 0.746 2.395 -1.447", "O -0.884 -0.931 -0.038", "O 0.295 -0.221 2.798", "O -0.078 -1.546 2.354", "O 1.644 -1.297 -0.731", "O -2.033 -2.966 -1.314", "O 2.566 0.082 1.415", "H -3.664 0.137 -0.365", "H -0.862 0.896 1.956", "H 1.460 2.599 -0.161", "H 1.659 1.726 -2.406", "H 0.343 3.711 -1.997", "H 1.179 -0.077 2.345", "H -0.431 -1.365 1.416", "H 0.667 -1.159 -0.546", "H 1.796 -0.935 -1.616", "H -1.597 -2.199 -0.843", "H -1.297 -3.490 -1.663", "H 2.304 -0.374 0.572", "H 2.660 1.017 1.178"], "saddle 1": ["O -0.539 -0.655 2.095", "Si -0.156 0.590 1.078", "O -1.255 0.979 -0.109", "O -0.550 1.831 2.140", "Si -0.006 3.332 2.479", "O 1.427 0.986 0.815", "O 0.334 -1.100 -0.355", "O 1.563 -0.838 -1.092", "O -1.325 -1.891 -2.281", "O 0.280 0.086 -3.346", "O 0.516 -3.190 1.181", "H -0.274 -1.560 1.843", "H -1.193 0.398 -0.880", "H -1.010 4.008 3.338", "H 1.287 3.291 3.212", "H 0.184 4.141 1.246", "H 1.824 0.445 0.095", "H 1.226 -0.451 -1.941", "H -2.227 -1.658 -2.017", "H -0.751 -1.666 -1.491", "H 0.678 -0.166 -4.193", "H -0.415 -0.594 -3.173", "H -0.145 -3.836 0.890", "H 0.526 -2.483 0.465"], "intermediate 1": ["O 1.003 -0.038 0.283", "Si -0.385 -0.994 0.470", "O -1.494 -0.553 1.658", "O 0.419 -2.113 1.545", "Si 0.919 -3.658 1.438", "O -0.648 -2.199 -0.670", "O -1.334 0.220 -0.536", "O -1.103 0.130 -1.963", "O 1.264 1.455 -1.969", "O 0.425 3.992 -1.210", "O -1.621 2.790 0.125", "H 1.779 -0.426 0.713", "H -1.300 -0.990 2.499", "H -0.209 -4.616 1.279", "H 1.866 -3.877 0.311", "H 1.629 -4.005 2.698", "H -0.979 -1.832 -1.507", "H 1.335 0.983 -1.104", "H -0.265 0.655 -2.091", "H 1.046 2.386 -1.728", "H 1.025 4.408 -0.573", "H -0.317 3.623 -0.663", "H -1.504 1.823 -0.095", "H -1.551 2.837 1.090"], "saddle 2": ["O -0.714 -0.977 0.728", "Si 0.626 -1.160 -0.229", "O 0.988 -2.678 -0.791", "O 1.782 -1.147 0.984", "Si 2.967 -0.171 1.541", "O -0.721 -1.180 -1.962", "O 0.495 0.878 -2.061", "O 1.234 0.224 -0.974", "O -1.397 2.193 -0.686", "O -2.933 -0.055 -0.625", "O -0.702 1.529 1.990", "H -1.580 -0.786 0.300", "H 0.433 -2.940 -1.539", "H 3.543 -0.801 2.755", "H 2.442 1.171 1.912", "H 4.050 0.007 0.540", "H -0.330 -0.225 -2.246", "H -1.656 -1.018 -1.738", "H -1.108 2.116 0.248", "H -0.663 1.758 -1.214", "H -2.522 0.851 -0.656", "H -3.798 0.045 -0.202", "H -0.637 0.599 1.676", "H 0.202 1.766 2.250"], "the products' complex": ["O 1.192 0.909 0.435", "Si -0.278 0.342 0.532", "O -0.481 -1.047 1.389", "O -1.383 1.356 1.195", "Si -2.128 2.813 1.070", "O -1.097 -3.102 -1.398", "O -0.736 0.057 -1.079", "O -2.036 -0.593 -1.173", "O 1.162 -2.899 0.163", "O 2.907 -0.911 -0.371", "O 1.509 3.539 0.405", "H 1.388 2.544 0.398", "H 0.085 -1.796 1.092", "H -1.914 3.398 -0.277", "H -3.582 2.622 1.295", "H -1.596 3.739 2.098", "H -0.244 -3.087 -0.901", "H -1.758 -1.546 -1.287", "H 1.586 -3.661 0.585", "H 1.892 -2.266 -0.080", "H 3.061 -0.774 -1.318", "H 2.285 -0.165 -0.091", "H -0.855 -3.323 -2.310", "H 1.020 3.851 -0.370"]}, "run_times": ["search by a learned potential (OrbMol-v2) plus a model of solvation (24 atoms): 623 s on 32 vCPUs (Intel Xeon).", "convergence of saddles, with the descents to their ends, by B3LYP-D4 in C-PCM water, in PySCF, 7 runs (24 atoms): 383 to 757 s each on 8 vCPUs (AMD EPYC, Intel Xeon).", "relaxation of the lowest candidates by B3LYP-D4 in C-PCM water, in PySCF, 3 runs (24 atoms): 373 to 411 s each on 8 vCPUs (AMD EPYC, Intel Xeon).", "vibrations by B3LYP-D4 in C-PCM water, in PySCF, 7 runs (13 to 24 atoms): 126 to 821 s each on 16 vCPUs (AMD EPYC, Intel Xeon).", "def2-TZVPD single points in PySCF, in four functionals in SMD water, and in ωB97M-V also in C-PCM and a vacuum, 15 runs (3 to 24 atoms): 18 to 1,398 s each on 4 vCPUs (AMD EPYC, Intel Xeon).", "search by a learned potential (OrbMol-v2) plus a model of solvation, 3 runs (12 to 13 atoms): 74 to 329 s each on 16 vCPUs (AMD EPYC).", "relaxation of the lowest candidates by B3LYP-D4 in C-PCM water, in PySCF, 5 runs (3 to 13 atoms): 17 to 207 s each on 4 vCPUs (AMD EPYC).", "vibrations by B3LYP-D4 in C-PCM water, in PySCF, 4 runs (3 to 12 atoms): 7 to 177 s each on 4 vCPUs (AMD EPYC).", "search by a learned potential (OrbMol-v2) plus a model of solvation, 2 runs (3 to 4 atoms): 10 to 60 s each on 4 vCPUs (AMD EPYC)."]}